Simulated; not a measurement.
{"formula": "GeSi", "space_group": "F-43m", "property": "point defect", "of": {"defect": "interstitial F"}, "method": {"name": "r²SCAN supercell at one k-point, searched from several starting structures in PBEsol, corrected for its size, and set against HSE06's band edges, with the energies from a larger supercell of 256 atoms", "program": "VASP 6.6.1, with our DFT code for the band edges and the permittivity, and pydefect 0.10.1 for the correction", "known_error": "This sort of defect wasn't checked systematically, but donors' levels deeper than 0.1 eV were 0.4 eV from measured ones on average, and anion vacancies' 0.6 eV; formation energies were 0.5 eV off for Schottky and Frenkel pairs, nearly all in halides, and a like calculation of neutral oxygen vacancies was 0.8 eV off; those tests had no larger supercell. None of our checks against measurement used the larger supercell that is used here, or its k-point."}, "notes": ["Charges from +1 to −1 were calculated, in a supercell of 54 atoms whose images lie 11.8 Å apart. There, at one mean-value k-point, away from Γ, VASP relaxed eleven defect structures with PBEsol, and then, with r²SCAN, the best at each charge that the defect held. A relaxation stops, often at its first step in the second functional, once it is predicted to gain under 4 meV more in the first or 8 meV in the second, and that gain is counted. One that runs out of steps may have up to 50 meV left. The size correction (after Kumagai and Oba) uses a static permittivity of 13.0.", "F₂ is taken as no richer than at 1000 K and 1 bar, and all else is at 0 K.", "Only its likeliest places were calculated, so a lower one may have been missed. Only the nearest neighbours are listed, so longer bonds may be left out."], "caution": "Some of these results are doubtful; see the notes after them.", "values": {"host_band_gap_eV": 1.1, "stable_charges": [1, -1], "transition_levels": [{"charges": "+1/-1", "above_valence_band_eV": 0.34, "below_conduction_band_eV": 0.75}], "formation_energy_with_fermi_level_at_valence_band_top_eV": {"+1": 2.08, "-1": 2.77}, "formation_energy_with_fermi_level_in_mid_gap_eV": 2.22, "growth_for_these_energies": {"favours_the_defect": "most", "chemical_potentials_from_elements_at_0_K_eV": {"F": -4.23}, "in_equilibrium_with": ["the phases into which the crystal would decompose, in its place", "elemental Si", "solid SiF₄ from the Materials Project"]}}, "structure": {"cell": {"a": 5.545}, "sites": [["Ge", "4a", 0, 0, 0], ["Si", "4c", 0.25, 0.25, 0.25]], "relaxed_in": "r²SCAN", "starting_structure": "a calculated one from the Materials Project"}, "ground_state": {"method": "r²SCAN", "program": "our DFT code", "energy_above_hull_meV_per_atom": 13, "magnetic_order": "none"}, "notes_on_the_results": {"notes": ["Aligned by the mean electrostatic potential, HSE06's valence-band top lies 0.20 eV below r²SCAN's, and its conduction-band bottom 0.13 eV above r²SCAN's, whose gap is 0.78 eV with the supercell's settings. Unless it is said below, a deep level stays put while those edges move, so its depth changes by that edge's shift.", "With r²SCAN, VASP also relaxed the states that come within 1 eV of being stable in a larger supercell, of 256 atoms whose images lie 19.2 Å apart, and corrected them likewise. That changed their energies by +0.31 eV at +1, +0.04 eV at 0 and −0.01 eV at −1. That cell is body-centred cubic, and its one k-point, the zone's corner P, at (¼, ¼, ¼), keeps the whole symmetry of a tetrahedral site. The first cell's k-point doesn't, and so it splits degenerate levels, and can lower a defect's energy and distort it falsely. So a distortion that is described here may be partly or wholly false. The results include those changes, while the structures and the energy of any state that wasn't run there are the first cell's. Counting from the valence-band top, the first cell alone gave (+1/−1) at 0.50 eV. A still larger cell might move (+1/−1) by up to as much again, either way.", "The level (+1/−1) takes more than one electron at once (negative U), and there the charge 0 lies 0.31 eV higher by a hydrogen-like estimate.", "At a charge of −1, it has 4 Si at 2.16 to 2.47 Å. At a charge of +1, it has 1 Si at 1.71 Å and 1 Ge at 2.01 Å.", "These energies put the crystal 13 meV per atom above its competing phases of other formulas, which is within the functional's error, so it is taken as level with them, which narrows the chemical potentials' range or fixes them. From its element at 0 K, whatever else that would form, it costs 4.23 eV less.", "Another form of this crystal is 5 meV per atom lower, so this one may be unstable to a distortion that this supercell can't hold.", "The remaining notes are on the crystal's structure and ground state.", "At its size, the gap in r²SCAN is typically 20 to 40% too narrow, by our tests, and can be under half the real one."]}, "run_times": {"this_property": ["Our DFT code, r²SCAN single point (2 atoms, 6×6×6 k-mesh): 2 s on 4 vCPUs (AMD EPYC 9R05).", "Our DFT code, HSE06 single point with band energies (2 atoms, 7×7×7 k-mesh, bands at 3 k-points): 6 s on 16 vCPUs (AMD EPYC).", "Our DFT code, r²SCAN single point with band energies (2 atoms, 432 k-points, bands at 4 k-points): 3 s on 4 vCPUs (Intel Xeon 6975P-C).", "Our DFT code, r²SCAN DFPT Γ-point phonons, permittivity and Born charges with their ground state (2 atoms, 7×7×7 k-mesh, 10×10×10 k-mesh for the density and further k-points of its own for the field's response): 12 s on 4 vCPUs (Intel Xeon 6975P-C).", "pydefect, finite-size charge corrections, 13 runs: 2 to 3 s each on 4 vCPUs (AMD EPYC), summing to 30 s.", "Its runs, timed or not, include those on the perfect crystal, and any on an element, but not those behind its hull of competing phases."]}}